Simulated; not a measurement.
{"formula": "PrMgPt", "space_group": "P-62m", "property": "plasma frequency and Fermi velocity", "method": {"name": "r²SCAN", "program": "Our DFT code and BoltzTraP2 26.3.1", "known_error": "In our tests on 28 metals, its plasma frequencies missed the measured ones by 13% in the median and were mostly too high, most of all in the magnets Fe and FeSn, at 1.7 and 2.6 times the measured."}, "notes": ["BoltzTraP2 interpolated the bands from 228 irreducible k-points. The sums over the Fermi surface are at 300 K, without spin–orbit coupling. The plasma frequency is Drude's, unscreened. All electrons are taken to have one mean free path λ, which isn't calculated. Correlations that make electrons heavier are left out.", "The remaining notes are on the crystal's structure and ground state.", "Pr is calculated as trivalent, with its 4f electrons held in the core, so their moment and levels are left out. Its PAW file is pslibrary's, regenerated with an added f projector that was set by agreement with VASP.", "The ground state's values with spin–orbit coupling are our DFT code's without it, plus the changes that VASP finds in r²SCAN, since our DFT code can't add it with our PAW files that hold 4f electrons in the core."], "structure": {"cell": {"a": 7.602, "c": 4.132}, "sites": [["Pr", "3f", 0.4136, 0, 0], ["Mg", "3g", 0.7626, 0, 0.5], ["Pt", "1a", 0, 0, 0], ["Pt", "2d", "1/3", "2/3", 0.5]], "relaxed_in": "r²SCAN", "starting_structure": "a measured one from the Crystallography Open Database"}, "values": {"plasma_frequency_eV": 3.27, "rms_fermi_velocity_1e5_m_per_s": 3.4, "resistivity_times_mean_free_path_1e-16_ohm_m2": 17.1, "lowest_plasma_frequency_eV": 2.81, "highest_plasma_frequency_eV": 4.04, "resistivity_times_mean_free_path_along_best_axis_1e-16_ohm_m2": 11.5, "resistivity_times_mean_free_path_along_worst_axis_1e-16_ohm_m2": 22.7}, "ground_state": {"method": "r²SCAN", "program": "our DFT code", "energy_above_hull_meV_per_atom": 0, "magnetic_order_without_4f_moments": "none"}, "notes_on_the_results": {"notes": ["The plasma frequency is 2.81 eV in the ab plane and 4.04 along c, with a root mean square of 3.27. On their own k-mesh, these sums have 0.82 states per eV and atom at the Fermi level.", "The resistivity times λ is 22.7 × 10⁻¹⁶ Ω m² in the ab plane and 11.5 along c, with a harmonic mean of 17.1."]}, "run_times": {"this_property": ["Our DFT code, r²SCAN single point with band energies (9 atoms, 250 k-points, bands at 42 k-points): 21 s on 4 vCPUs (AMD EPYC).", "Our DFT code, r²SCAN single point with band energies, 4 runs (9 atoms, 250 k-points): from 14 s (bands at 108 k-points) to 22 s (bands at 320 k-points) on 16 vCPUs (AMD EPYC), summing to 72 s.", "BoltzTraP2, band interpolation and Boltzmann transport, 3 runs (9 atoms, 7 bands): from 4 s (42 irreducible k-points) to 5 s (228 irreducible k-points) on 4 vCPUs (AMD EPYC), summing to 14 s.", "Together these used 22 vCPU-minutes."]}}